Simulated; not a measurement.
{"material": "amorphous Si₆₃N₂₂H₁₅ at 2.048 g/cm³", "family": "covalent amorphous films", "design": {"base": "Si", "second": "N", "second_percent": 22, "third": "H", "third_percent": 15, "fourth": null, "fourth_percent": 0, "packing": 83}, "nominal_atomic_percent": {"H": 15.0, "N": 22.0, "Si": 63.0}, "method": "One cell of this glass, which learned potentials quenched from the melt and DFT then relaxed. One cell's values scatter about the glass's. Springs hindered gas molecules from forming while it was hot, and where there is Si they also hinder any O from bonding to C or H. The density is an input. So fast a quench leaves far more dangling bonds than a real film has, and the composition may really crystallise or unmix. VASP then calculated the cells in r²SCAN+rVV10 at one k-point, without spin. A cell counts as relaxed if no force is over 0.15 eV/Å. A learned potential proposes how the ions follow a strain or a field, and directions in which it slides are pinned. That can leave one cell's modulus a fifth too high. The moduli are Voigt's averages, an upper bound. Neighbours are counted within 0.4 Å of the sum of their covalent radii but not across four-membered rings, and their means are over the atoms other than hydrogen. The mean bond length averages each kind of bond's median, and leaves out bonds to hydrogen. The formation energy is from the elements' crystals and molecules, whose runs had their own cutoff and k-meshes, with no correction. The electrons' responses are plain r²SCAN's. The spectrum is of independent electrons on a finer mesh, with the empty bands raised by HSE06's shift. The index is at 633 nm, from ε∞ in a finite field, with that spectrum's dispersion. A defect's absorption can pull a cell's index below √ε∞.", "check_against_measurements": {"summary": "Against measurements on deposited films, at their measured densities, this method's mean error, and its root-mean-square error in a change, were: Young's modulus 15% high and 31% (9 cases, and 4 with no value); index 31% high and 76% (10 cases, and 7 with no value); dielectric constant κ 4% low and 23% (13 cases, and 1 with no value). Over amorphous materials of all sorts, they were 1% high and 2% for 50 bond lengths, and 1% high and 13% for 53 coordination numbers. The index did no better than predicting no change. No formation energy or thermal conductivity was compared.", "properties": {"Young's modulus": {"bar": "missed, with an error in a change of 31%, against a bar of 22% and 143% for predicting no change", "least_change_taken_as_resolved": "37%"}, "dielectric constant κ": {"bar": "missed, with an error in a change of 23%, against a bar of 15% and 40% for predicting no change", "least_change_taken_as_resolved": "27%"}, "mean bond length": {"bar": "missed, with an error in a change of 2.7% among films, against a bar of 2% and 22% for predicting no change", "least_change_taken_as_resolved": "4%"}, "mean coordination number": {"bar": "missed, with an error in a change of 13% (15% among films), against a bar of 10% and 69% for predicting no change", "least_change_taken_as_resolved": "17%"}}, "failed": {"refractive index": "an error in a change of 76%, against a bar of 3.5% and 18% for predicting no change"}}, "doubts": ["Its gap in r²SCAN is under 0.25 eV on the spectrum's finer mesh, and defect levels often inflate such a cell's ε∞, which here is 8.5."], "atoms_in_the_cell": {"H": 17, "N": 25, "Si": 72}, "density_g_per_cm3": 2.048, "youngs_modulus_gpa": 91.406, "mean_coordination": 3.722, "mean_bond_length_angstrom": 2.111, "formation_energy_ev_per_atom": -0.202, "pressure_gpa": -1.366, "static_dielectric_constant": 11.346, "refractive_index": 3.005, "bulk_modulus_gpa": 56.394, "shear_modulus_gpa": 37.161, "electronic_dielectric_constant": 8.513, "hse06_gap_between_levels_at_gamma_ev": 0.471, "failures": [], "structure_from_the_learned_potential": {"cubic_cell_side_angstrom": 12.466, "positions_angstrom": {"H": [[5.56, 7.42, 2.316], [1.862, 1.97, 1.098], [0.27, 8.136, 4.72], [2.204, 1.374, 4.566], [3.155, 6.726, 4.445], [3.069, 9.896, 1.553], [10.632, 7.249, 10.507], [10.733, 6.477, 8.055], [5.091, 0.653, 2.039], [5.193, 10.816, 6.005], [0.006, 5.355, 3.897], [7.604, 4.785, 2.04], [1.725, 4.839, 5.49], [2.717, 8.078, 5.939], [0.146, 6.968, 6.749], [12.06, 4.1, 2.033], [0.414, 9.928, 2.528]], "N": [[5.512, 7.052, 3.256], [7.743, 10.089, 1.838], [10.006, 1.126, 0.124], [10.03, 8.665, 0.403], [9.545, 3.062, 10.733], [7.522, 8.887, 4.256], [5.645, 10.009, 10.336], [12.34, 9.868, 1.664], [11.432, 10.898, 11.77], [11.841, 7.109, 2.146], [8.315, 7.298, 1.933], [10.606, 6.802, 4.993], [7.329, 8.713, 12.032], [12.311, 2.878, 12.148], [9.909, 3.789, 0.63], [5.919, 11.324, 0.232], [4.313, 12.054, 10.263], [12.229, 0.33, 1.347], [7.913, 6.115, 4.373], [9.991, 5.11, 3.019], [10.092, 9.191, 3.112], [1.602, 11.318, 12.36], [10.504, 2.207, 2.829], [9.678, 12.025, 2.588], [8.663, 11.114, 11.869]], "Si": [[10.613, 2.663, 12.002], [12.066, 11.25, 5.118], [9.852, 0.052, 9.255], [1.336, 0.077, 11.083], [5.616, 6.875, 6.437], [4.257, 10.608, 7.146], [3.209, 6.997, 8.819], [6.962, 1.874, 12.111], [4.214, 5.992, 3.697], [12.227, 9.455, 8.926], [10.011, 9.964, 11.697], [3.192, 0.295, 7.302], [8.43, 8.821, 2.776], [8.476, 3.735, 12.128], [11.284, 6.149, 3.525], [7.934, 11.659, 2.605], [11.098, 8.674, 1.8], [8.413, 5.778, 2.774], [5.191, 1.677, 7.723], [8.253, 8.608, 8.717], [4.971, 6.924, 10.355], [8.471, 1.618, 5.842], [11.779, 7.787, 5.816], [0.681, 6.455, 1.085], [3.775, 8.276, 6.969], [10.617, 3.792, 2.146], [6.21, 5.023, 10.318], [11.911, 0.972, 5.946], [3.579, 6.558, 12.188], [11.175, 5.053, 8.26], [2.635, 3.975, 6.305], [6.595, 8.6, 10.444], [0.714, 4.428, 11.911], [2.745, 10.034, 0.102], [9.251, 10.642, 7.783], [3.06, 4.24, 12.405], [9.147, 6.006, 5.609], [9.4, 4.379, 9.622], [8.565, 7.659, 0.239], [2.625, 4.653, 8.552], [7.802, 10.581, 4.684], [10.342, 3.922, 6.324], [11.912, 11.49, 10.171], [7.77, 6.697, 7.433], [3.064, 0.619, 9.648], [7.416, 4.528, 8.348], [10.199, 1.712, 7.507], [10.142, 10.816, 3.84], [4.88, 4.681, 5.604], [4.718, 10.905, 11.512], [11.301, 9.851, 6.814], [1.725, 7.938, 12.003], [6.681, 7.383, 4.488], [0.693, 1.477, 0.328], [1.144, 7.649, 9.755], [6.964, 0.326, 8.511], [10.262, 8.548, 9.858], [1.793, 1.696, 5.967], [8.251, 5.813, 11.215], [7.341, 10.318, 0.208], [8.881, 0.349, 11.459], [2.905, 5.657, 1.786], [7.778, 11.921, 6.509], [0.61, 5.286, 9.652], [10.575, 0.768, 1.766], [5.072, 3.257, 11.366], [6.284, 0.282, 1.229], [3.925, 2.803, 9.408], [6.589, 3.144, 6.517], [0.024, 11.209, 0.625], [5.401, 11.221, 9.121], [10.437, 2.16, 4.588]]}}, "structure_relaxed_by_dft": {"cubic_cell_side_angstrom": 12.466, "positions_angstrom": {"H": [[5.595, 7.367, 2.307], [1.815, 2.015, 1.247], [0.232, 8.229, 4.675], [2.237, 1.392, 4.547], [3.143, 6.697, 4.476], [3.117, 9.831, 1.548], [10.684, 7.252, 10.509], [10.821, 6.553, 8.022], [5.061, 0.66, 1.999], [5.136, 10.781, 5.945], [0.004, 5.316, 3.907], [7.562, 4.766, 2.078], [1.717, 4.851, 5.471], [2.778, 8.062, 5.918], [0.254, 7.003, 6.687], [12.069, 4.098, 2.017], [0.529, 9.797, 2.457]], "N": [[5.5, 7.084, 3.276], [7.715, 10.089, 1.827], [10.02, 1.129, 0.1], [10.023, 8.655, 0.421], [9.611, 3.065, 10.674], [7.508, 8.922, 4.266], [5.636, 10.004, 10.309], [12.33, 9.863, 1.69], [11.447, 10.898, 11.799], [11.854, 7.1, 2.172], [8.288, 7.292, 1.924], [10.623, 6.783, 5.015], [7.331, 8.705, 12.019], [12.334, 2.85, 12.159], [9.931, 3.795, 0.584], [5.919, 11.33, 0.182], [4.282, 12.031, 10.236], [12.219, 0.332, 1.379], [7.933, 6.166, 4.382], [9.981, 5.112, 2.994], [10.072, 9.187, 3.106], [1.625, 11.314, 12.422], [10.467, 2.221, 2.798], [9.656, 12.025, 2.55], [8.677, 11.107, 11.876]], "Si": [[10.647, 2.651, 11.967], [11.742, 11.35, 5.329], [9.901, 0.071, 9.262], [1.375, 0.087, 11.157], [5.625, 6.884, 6.465], [4.233, 10.608, 7.123], [3.196, 7.017, 8.84], [6.984, 1.858, 12.05], [4.215, 5.996, 3.703], [12.289, 9.479, 8.993], [10.024, 9.963, 11.714], [3.157, 0.269, 7.303], [8.401, 8.819, 2.759], [8.504, 3.723, 12.087], [11.286, 6.12, 3.534], [7.907, 11.666, 2.574], [11.1, 8.651, 1.808], [8.392, 5.776, 2.782], [5.167, 1.636, 7.691], [8.291, 8.593, 8.753], [4.955, 6.921, 10.362], [8.455, 1.587, 5.799], [11.81, 7.781, 5.794], [0.709, 6.424, 1.112], [3.786, 8.276, 6.992], [10.617, 3.803, 2.105], [6.2, 5.033, 10.276], [11.947, 1.133, 5.928], [3.575, 6.556, 12.211], [11.193, 5.11, 8.252], [2.626, 4.007, 6.31], [6.588, 8.595, 10.434], [0.733, 4.404, 11.921], [2.746, 9.997, 0.105], [9.217, 10.683, 7.814], [3.094, 4.229, 12.374], [9.14, 6.016, 5.639], [9.416, 4.412, 9.596], [8.56, 7.648, 0.231], [2.618, 4.673, 8.555], [7.753, 10.609, 4.674], [10.3, 3.916, 6.389], [11.947, 11.532, 10.212], [7.764, 6.696, 7.469], [3.034, 0.616, 9.647], [7.428, 4.491, 8.337], [10.173, 1.683, 7.467], [10.114, 10.813, 3.76], [4.878, 4.689, 5.603], [4.696, 10.883, 11.484], [11.281, 9.757, 6.918], [1.712, 7.921, 12.025], [6.67, 7.405, 4.508], [0.719, 1.481, 0.402], [1.13, 7.622, 9.79], [6.955, 0.358, 8.566], [10.307, 8.556, 9.882], [1.845, 1.718, 5.955], [8.246, 5.808, 11.182], [7.339, 10.317, 0.185], [8.897, 0.337, 11.443], [2.93, 5.573, 1.801], [7.746, 11.937, 6.522], [0.597, 5.263, 9.669], [10.563, 0.779, 1.744], [5.091, 3.248, 11.313], [6.251, 0.285, 1.185], [3.915, 2.797, 9.371], [6.567, 3.124, 6.494], [0.032, 11.215, 0.659], [5.4, 11.233, 9.093], [10.399, 2.186, 4.558]]}}, "run_times": ["melt and quenches on learned NEPs in LAMMPS, and an anneal on PET-MAD-S 1.6, 6 runs (113 to 114 atoms): 2,603 to 6,301 s each on 4 vCPUs (AMD EPYC, Intel Xeon).", "r²SCAN+rVV10 relaxation in VASP, 6 runs (113 to 114 atoms): 687 to 2,505 s each on 16 vCPUs (AMD EPYC).", "r²SCAN response to a field in VASP, 4 runs (113 to 114 atoms): 2,425 to 3,108 s each on 16 vCPUs (AMD EPYC).", "r²SCAN+rVV10 force constants in VASP, 3 runs (113 to 114 atoms): 1,004 to 1,307 s each on 16 vCPUs (AMD EPYC).", "r²SCAN+rVV10 elastic constants in VASP, 6 runs (113 to 114 atoms): 1,126 to 2,135 s each on 16 vCPUs (AMD EPYC, Intel Xeon).", "HSE06 levels in VASP, 4 runs (113 to 114 atoms): 142 to 451 s each on 16 vCPUs (AMD EPYC).", "r²SCAN optical spectrum in VASP, 4 runs (113 to 114 atoms): 458 to 951 s each on 16 vCPUs (AMD EPYC, Intel Xeon).", "r²SCAN+rVV10 force constants in VASP, with no result: 951 s on 16 vCPUs (AMD EPYC)."]}